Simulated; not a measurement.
{"formula": "BaSI", "space_group": "C2/m", "property": "Bader charges", "method": {"name": "r²SCAN+rVV10, with Bader's analysis of the density", "program": "our DFT code", "known_error": "In our tests on over 100 crystals, our DFT code's and VASP's mean charges of an element differed by 0.01 e in the median, and by about 0.3 e at most, in perchlorates, where our DFT code's match a calculation with all the electrons."}, "notes": ["A Bader charge is not an oxidation state: in a salt it's usually smaller, and in an alloy it also counts how the atoms share the space.", "Our own script averages the atoms' charges, and gives any maximum of the density on a bond between two like atoms of a non-metal or metalloid to those atoms.", "The values leave out spin–orbit coupling.", "The remaining notes are on the crystal's structure and ground state.", "The gap in r²SCAN+rVV10 is typically 20 to 30% too narrow, by our tests."], "caution": "The crystal's structure or ground state is in some doubt; see the notes after the results.", "values": {"mean_charges_e": {"Ba": 1.5, "S": -0.75, "I": -0.75}, "mean_basin_volumes_Å3": {"Ba": 27.8, "S": 29.8, "I": 49.7}}, "structure": {"cell": {"a": 7.67, "b": 6.333, "c": 8.838, "beta": 92.47}, "sites": [["Ba", "4i", 0.2032, 0, 0.7785], ["S", "4g", 0, 0.3338, 0], ["I", "4i", 0.2392, 0, 0.3674]], "relaxed_in": "r²SCAN+rVV10", "starting_structure": "a calculated one from the Alexandria database"}, "ground_state": {"method": "r²SCAN+rVV10", "program": "our DFT code", "energy_above_hull_meV_per_atom": 47, "magnetic_order": "none"}, "notes_on_the_results": {"notes": ["The remaining notes are on the crystal's structure and ground state.", "The crystal's relaxation moved far from the starting structure.", "The crystal's strongest bonds, judged by their lengths, formed layers before its relaxation, and now form a three-dimensional network."]}, "run_times": {"this_property": ["Our DFT code, r²SCAN+rVV10 single point with Bader charges (6 atoms, 192 k-points): 23 s on 4 vCPUs (Intel Xeon)."]}}